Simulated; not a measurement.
{"series": "dissociative adsorption, as the cover of the other sites changes (reaction: SbH₃(g) → SbH₂* + H*; crystal: Ge; face: (001)-2×1; at the two atoms of one dimer (bare Ge and bare Sn))", "what_changes": "the cover of the other sites", "about": "These values are gathered from the members' own records, and the series may have further members that aren't given here. A pair of members is compared in the methods that have both. The methods disagree on it if two put it in opposite orders, each by more than any stated margin, and it's otherwise too close to tell if one is within that margin. Signs are counted likewise. A percentage is null where the mean size is within the margin. Agreement between methods doesn't show that they're right.", "quantities": [{"quantity": "the barrier from the lowest earlier minimum on the surface to the saddle, in eV"}, {"quantity": "the largest rise on the whole way from the reactants to the products, any desorption included, in eV"}, {"quantity": "the saddle's energy from the gas, in eV"}, {"quantity": "the adsorption energy, in eV", "methods_and_checks": [{"for": ["H"], "about": "Plane-wave PAW DFT on slabs in the DFT code, with no zero-point terms. A learned potential proposed the structures, r²SCAN+rVV10 converged them, and any other method is a single point on those. This sort of step missed our check against measurements. Against 3 measured activation energies of hydrides' and HCl's sticking on Si(001) and Ge(001), with zero-point terms added and the lowest of our mechanisms for each, r²SCAN+rVV10 was off by 0.33 eV on average (98% of their mean size), and too low in each. On the same structures the error was 0.26 eV (77%) in HSE06-D3(BJ), 0.21 eV (62%) in rev-vdW-DF2, 0.19 eV (57%) in RPBE. An apparent activation energy of sticking is only a rough measure of the saddle's energy from the gas. RPBE has no dispersion term, so can put a state that dispersion binds, as it does a large adsorbed molecule, far too high. The methods' agreement is therefore also counted without it. A value “on a cluster” is a hybrid's on the slab, corrected to the named method on a cluster that is cut from it, and so isn't independent of that hybrid's."}, {"for": ["none"], "about": "Plane-wave PAW DFT on slabs in the DFT code, with no zero-point terms. A learned potential proposed the structures, r²SCAN+rVV10 converged them, and any other method is a single point on those. This sort of step missed our check against measurements. Against 3 measured activation energies of hydrides' and HCl's sticking on Si(001) and Ge(001), with zero-point terms added and the lowest of our mechanisms for each, r²SCAN+rVV10 was off by 0.33 eV on average (98% of their mean size), and too low in each. On the same structures the error was 0.26 eV (77%) in HSE06-D3(BJ), 0.21 eV (62%) in rev-vdW-DF2, 0.19 eV (57%) in RPBE. An apparent activation energy of sticking is only a rough measure of the saddle's energy from the gas. RPBE has no dispersion term, so can put a state that dispersion binds, as it does a large adsorbed molecule, far too high. The methods' agreement is therefore also counted without it."}], "members": [{"member": "H", "note": "Its own record lists a doubt.", "r²SCAN+rVV10": -0.79, "HSE06-D3(BJ)": -1.0, "rev-vdW-DF2": -0.64, "RPBE": -0.2, "ωB97M-V on a cluster": -0.91}, {"member": "none", "note": "Its own record lists a doubt. Its reaction energy is for the product in which SbH₂ goes to the Sn atom and H to the Ge atom, and its other values are for a path on which SbH₂ goes to the Ge atom and H to the Sn atom.", "r²SCAN+rVV10": -0.88, "HSE06-D3(BJ)": -1.06, "rev-vdW-DF2": -0.65, "RPBE": -0.2}], "agreement": {"margin": 0.03, "all methods but RPBE and ωB97M-V on a cluster": {"on_each_member's_sign": {"agree": 2, "disagree": 0}, "on_each_pair's_order": {"agree": 0, "disagree": 0, "too_close_to_tell": 1}}, "all methods": {"on_each_member's_sign": {"agree": 2, "disagree": 0}, "on_each_pair's_order": {"agree": 0, "disagree": 0, "too_close_to_tell": 1}}, "HSE06-D3(BJ) against r²SCAN+rVV10": {"on_each_member's_sign": {"agree": 2, "disagree": 0}, "on_each_pair's_order": {"agree": 1, "disagree": 0}, "mean_difference": -0.195, "mean_absolute_difference_as_percent_of_the_mean_size": 23.4, "mean_absolute_difference_in_changes_between_members_as_percent_of_their_mean_size": 33.3}, "rev-vdW-DF2 against r²SCAN+rVV10": {"on_each_member's_sign": {"agree": 2, "disagree": 0}, "on_each_pair's_order": {"agree": 0, "disagree": 0, "too_close_to_tell": 1}, "mean_difference": 0.19, "mean_absolute_difference_as_percent_of_the_mean_size": 22.8, "mean_absolute_difference_in_changes_between_members_as_percent_of_their_mean_size": 88.9}, "RPBE against r²SCAN+rVV10": {"on_each_member's_sign": {"agree": 2, "disagree": 0}, "on_each_pair's_order": {"agree": 0, "disagree": 0, "too_close_to_tell": 1}, "mean_difference": 0.635, "mean_absolute_difference_as_percent_of_the_mean_size": 76.0, "mean_absolute_difference_in_changes_between_members_as_percent_of_their_mean_size": 100.0}}}, {"quantity": "the reaction energy, in eV", "methods_and_checks": [{"for": ["H"], "about": "Plane-wave PAW DFT on slabs in the DFT code, with no zero-point terms. A learned potential proposed the structures, r²SCAN+rVV10 converged them, and any other method is a single point on those. This sort of step missed our check against measurements. Against 3 measured activation energies of hydrides' and HCl's sticking on Si(001) and Ge(001), with zero-point terms added and the lowest of our mechanisms for each, r²SCAN+rVV10 was off by 0.33 eV on average (98% of their mean size), and too low in each. On the same structures the error was 0.26 eV (77%) in HSE06-D3(BJ), 0.21 eV (62%) in rev-vdW-DF2, 0.19 eV (57%) in RPBE. An apparent activation energy of sticking is only a rough measure of the saddle's energy from the gas. RPBE has no dispersion term, so can put a state that dispersion binds, as it does a large adsorbed molecule, far too high. The methods' agreement is therefore also counted without it. A value “on a cluster” is a hybrid's on the slab, corrected to the named method on a cluster that is cut from it, and so isn't independent of that hybrid's."}, {"for": ["none"], "about": "Plane-wave PAW DFT on slabs in the DFT code, with no zero-point terms. A learned potential proposed the structures, r²SCAN+rVV10 converged them, and any other method is a single point on those. This sort of step missed our check against measurements. Against 3 measured activation energies of hydrides' and HCl's sticking on Si(001) and Ge(001), with zero-point terms added and the lowest of our mechanisms for each, r²SCAN+rVV10 was off by 0.33 eV on average (98% of their mean size), and too low in each. On the same structures the error was 0.26 eV (77%) in HSE06-D3(BJ), 0.21 eV (62%) in rev-vdW-DF2, 0.19 eV (57%) in RPBE. An apparent activation energy of sticking is only a rough measure of the saddle's energy from the gas. RPBE has no dispersion term, so can put a state that dispersion binds, as it does a large adsorbed molecule, far too high. The methods' agreement is therefore also counted without it."}], "members": [{"member": "H", "note": "Its own record lists a doubt.", "r²SCAN+rVV10": -1.93, "HSE06-D3(BJ)": -2.05, "rev-vdW-DF2": -1.52, "RPBE": -1.18}, {"member": "none", "note": "Its own record lists a doubt. Its reaction energy is for the product in which SbH₂ goes to the Sn atom and H to the Ge atom, and its other values are for a path on which SbH₂ goes to the Ge atom and H to the Sn atom.", "r²SCAN+rVV10": -1.77, "HSE06-D3(BJ)": -1.86, "rev-vdW-DF2": -1.39, "RPBE": -1.02}], "agreement": {"margin": 0.03, "all methods but RPBE": {"on_each_member's_sign": {"agree": 2, "disagree": 0}, "on_each_pair's_order": {"agree": 1, "disagree": 0}}, "all methods": {"on_each_member's_sign": {"agree": 2, "disagree": 0}, "on_each_pair's_order": {"agree": 1, "disagree": 0}}, "HSE06-D3(BJ) against r²SCAN+rVV10": {"on_each_member's_sign": {"agree": 2, "disagree": 0}, "on_each_pair's_order": {"agree": 1, "disagree": 0}, "mean_difference": -0.105, "mean_absolute_difference_as_percent_of_the_mean_size": 5.7, "mean_absolute_difference_in_changes_between_members_as_percent_of_their_mean_size": 18.7}, "rev-vdW-DF2 against r²SCAN+rVV10": {"on_each_member's_sign": {"agree": 2, "disagree": 0}, "on_each_pair's_order": {"agree": 1, "disagree": 0}, "mean_difference": 0.395, "mean_absolute_difference_as_percent_of_the_mean_size": 21.4, "mean_absolute_difference_in_changes_between_members_as_percent_of_their_mean_size": 18.7}, "RPBE against r²SCAN+rVV10": {"on_each_member's_sign": {"agree": 2, "disagree": 0}, "on_each_pair's_order": {"agree": 1, "disagree": 0}, "mean_difference": 0.75, "mean_absolute_difference_as_percent_of_the_mean_size": 40.5, "mean_absolute_difference_in_changes_between_members_as_percent_of_their_mean_size": 0.0}}}]}